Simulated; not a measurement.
{"formula": "Ba2ThCd2Sb4", "space_group": "C2/m", "property": "refractive index and optical absorption", "method": {"name": "r²SCAN with spin–orbit coupling, by independent particles, with the shift that would give HSE06's gap without the coupling, and without excitons, local fields or phonons", "program": "dft", "known_error": "In our tests it missed 15 measured gaps of compounds of Tl, Pb or Bi by 0.4 eV on average, mostly too low, and eight refractive indices were 4% too high."}, "notes": ["Each transition is smeared by 0.1 eV, which limits how well an onset is placed."], "caution": "The crystal's structure or ground state is in some doubt; see the notes after the results.", "values": {"refractive_index_at_long_wavelengths": 3.89, "electronic_permittivity": 15.1, "refractive_index_at_589_nm": 4.26, "refractive_index_at_589_nm_by_polarisation": {"at 34° from c": 3.84, "at 54° from a": 4.22, "along b": 4.7}, "birefringence_at_long_wavelengths": 0.202, "birefringence_at_589_nm": 0.854, "abbe_number": null, "onset_of_direct_absorption_at_1_per_μm_eV": 0.48, "onset_above_band_gap_eV": 0.25, "onset_of_direct_absorption_at_10_per_μm_eV": 1.42, "direct_absorption_at_589_nm_per_μm": 28, "efficiency_of_an_ideal_solar_cell_0.5_μm_thick_by_direct_absorption_percent": 2.2}, "structure": {"cell": {"a": 16.736, "b": 4.588, "c": 8.314, "beta": 110.35}, "sites": [["Ba", "4i", 0.1301, 0, 0.5754], ["Th", "2a", 0, 0, 0], ["Cd", "4i", 0.3235, 0, 0.0091], ["Sb", "4i", 0.2044, 0, 0.212], ["Sb", "4i", 0.4903, 0, 0.2574]], "relaxed_in": "r²SCAN+rVV10", "starting_structure": "a calculated one from the Alexandria database"}, "ground_state": {"method": "r²SCAN+rVV10", "program": "dft", "energy_above_hull_meV_per_atom": 0, "magnetic_order": "none"}, "notes_on_the_results": {"notes": ["Every transition is moved up by 0.02 eV, which without the coupling would make the least direct gap 0.44 eV, as in HSE06. The coupling narrows r²SCAN's least direct gap by 0.15 eV, to 0.27 eV, which the shift makes 0.29 eV. It narrows r²SCAN's band gap by 0.04 eV, and the same change turns the 0.27 eV in HSE06 into 0.23 eV.", "Some polarisation reaches 1 per μm at 0.42 eV, and at 0.95 eV all of them do, a spread of 0.53 eV. The first polarisation lies perpendicular to the ab plane and the last perpendicular to the bc plane, 73° apart.", "Up to 7 eV, the mean ε₂, smoothed by 0.1 eV, has a peak of 17 at 2.6 eV.", "Light of 589 nm lies above the direct gap, so the index there is the real part of a complex one, which we haven't tested and which can change fast with the wavelength. The mean index doesn't rise from 656 nm to 486, where it is 4.31 and 3.95, so it has no Abbe number.", "Sunlight (AM1.5G) offers 69.0 mA/cm² above the band gap of 0.23 eV, of which a film 500 nm thick on a mirror, with no reflection at its front, absorbs 65.1 by direct transitions. With only the radiative loss of a perfect absorber with that gap, a film's efficiency would be 2.2%.", "Without the coupling, by the same functional and shift, absorption would reach 1 per μm at 0.55 eV, which is 0.28 eV above its band gap of 0.27 eV; the spread between polarisations would be 0.53 eV; at 589 nm the absorption would be 27 per μm and the index 4.36; a film's efficiency would be 3.6%.", "The onsets share the error of HSE06's gap. In our tests on 27 semiconductors to which it gave under 1 eV, HSE06 missed the measured gap by 0.2 eV on average.", "The remaining notes are on the crystal's structure and ground state.", "In r²SCAN+rVV10, a gap as narrow as this crystal's is often half the real one, or less."]}, "run_times": {"this_property": ["r²SCAN single point, 2 runs (9 atoms): 10 s (36 k-points) and 13 s (128 k-points) on 4 vCPUs.", "r²SCAN single point with band energies (9 atoms, 80 k-points, bands at 142 k-points): 17 s on 16 vCPUs (Intel Xeon).", "r²SCAN single point with band energies (9 atoms, 80 k-points, bands at 13 k-points): 19 s on 4 vCPUs (Intel Xeon).", "HSE06 single point with band energies, 2 runs (9 atoms, 72 k-points, bands at 5 k-points): 30 to 63 s each on 16 vCPUs.", "r²SCAN+SOC single point with band energies (9 atoms, 60 k-points, with a search for the band edges over many further k-points): 33 s on 16 vCPUs (Intel Xeon).", "r²SCAN+SOC ground state and band symmetries (9 atoms, 144 k-points): 1.8 min on 16 vCPUs (Intel Xeon).", "r²SCAN+SOC single point with independent-particle optics (9 atoms, 135 k-points, 1,080-point k-mesh for the optics, 280 bands): 5.1 min on 16 vCPUs (AMD EPYC).", "r²SCAN single point with independent-particle optics (9 atoms, 135 k-points, 1,080-point k-mesh for the optics, 140 bands): 84 s on 16 vCPUs (Intel Xeon).", "r²SCAN single point with independent-particle optics (9 atoms, 135 k-points, 140 bands, k·p interpolation between the k-points): 2.5 min on 4 vCPUs (Intel Xeon).", "Together these used 3.0 vCPU-hours."]}}